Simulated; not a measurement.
{"formula": "TiGa3", "space_group": "I4/mmm", "property": "surface energy and work function", "of": {"face": "(1 1 2)", "termination": "TiGa3, with TiGa3 at 2.27 Å beneath it as cut"}, "method": {"name": "r²SCAN on a slab", "program": "dft", "known_error": "In our r²SCAN tests, work functions were 0.2 eV too low on average and up to 0.7 (37 faces of 16 crystals), and five elements' mean surface energies within 21% of measurement; compounds' are untested."}, "notes": ["The surface stress is rough: in our test on one face of a metal, it went from 0.8 to 1.9 N/m with the mesh and the thickness.", "The cut breaks 22.1 Ga–Ga (2.66 to 2.88 Å) and 22.1 Ti–Ga (2.66 to 2.88 Å) bonds per nm², for the two new faces together.", "The slab is bare and stoichiometric. A learned potential (PET-OMat) chose its cut and starting positions, from which r²SCAN relaxed it. A reconstruction may have been missed, and no other thickness was tried."], "values": {"surface_energy_J_per_m2": 1.34, "work_function_eV": 4.14, "tensile_surface_stress_averaged_over_directions_N_per_m": 2.0, "outer_atoms_move_out_from_slab_middle_A": {"Ga": {"least": 0.04, "greatest": 0.23}, "Ti": -0.12}}, "structure": {"cell": {"a": 3.761, "c": 8.733}, "sites": [["Ti", "2a", 0, 0, 0], ["Ga", "2b", 0, 0, 0.5], ["Ga", "4d", 0, 0.5, 0.25]], "relaxed_in": "r²SCAN", "starting_structure": "a measured one from the Crystallography Open Database", "slab": {"atoms": 28, "thickness_A": 15.9, "surface_cell": {"a": 5.11, "b": 5.32, "gamma": 90.0}}}, "ground_state": {"method": "r²SCAN", "program": "dft", "energy_above_hull_meV_per_atom": 0, "magnetic_order": "none"}, "run_times": {"this_property": ["The learned potential PET-OMat, first guess at the structure, which DFT may not use (4 atoms): 8 s on 4 vCPUs (Intel Xeon).", "The learned potential PET-OMat, screening and relaxations of candidate slabs, 3 runs (at most 112 atoms): from 39 s (1 face) to 1.9 min (12 faces) on 16 vCPUs (AMD EPYC), summing to 3.3 min.", "r²SCAN relaxation in a fixed cell, 3 runs (cell with vacuum, 5 steps): from 21 s (28 atoms, 56 k-points) to 61 s (40 atoms, 40 k-points) on 16 vCPUs, summing to 2.2 min.", "r²SCAN relaxation in a fixed cell (16 atoms, 100 k-points, cell with vacuum, 4 steps): 59 s on 4 vCPUs (Intel Xeon Platinum 8488C).", "r²SCAN single point, 2 runs (cell with vacuum): 3 s (28 atoms, 121 k-points) and 5 s (40 atoms, 88 k-points) on one H100 GPU.", "r²SCAN single point, 5 runs: from 21 s (4 atoms, 15×15×15 k-mesh) to 85 s (4 atoms, 3,509 k-points) on 4 vCPUs, summing to 4.1 min.", "r²SCAN single point (20 atoms, 225 k-points, cell with vacuum): 52 s on 16 vCPUs (AMD EPYC).", "Together these used 2.1 vCPU-hours and 8 s of an H100.", "These runs were for 4 cuts of its faces together."]}}